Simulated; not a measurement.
{"formula": "Mg2PN3", "space_group": "Cmc2_1", "property": "vacancy", "of": {"defect": "N vacancy", "site": ["N", "4a", 0, 0.3901, 0.1233], "charge": 0}, "method": {"name": "r²SCAN supercell, relaxed in a fixed cell", "program": "dft", "known_error": "In 25 pure metals the vacancy's energy was 0.3 eV from the measured one on average and up to 1.1 eV off, and five vacancies other than O's in compounds with a gap were 0.2 to 1.1 eV too low; no alloy or metallic compound was checked, and of magnetic compounds only two oxides, whose O vacancies were 0.3 and 0.9 eV too high."}, "notes": ["It is in a supercell of 96 atoms that repeats every 11.0 Å.", "In the compound the chemical potential of N is at most its element's, and wherever it is lower, the vacancy costs less by as much.", "Only the neutral defect was calculated, though in a crystal with a gap a charged one may cost less.", "An element's sites are numbered in the order in which the structure lists them.", "The remaining notes are on the crystal's structure and ground state.", "The gap in r²SCAN is typically 20 to 30% too narrow, by our tests."], "values": {"formation_energy_with_its_atom_put_in_its_element_eV": 4.44, "the_same_with_no_atom_moved_eV": 4.73, "element_as": "N₂ molecules", "change_of_net_moment_muB": 1.0}, "structure": {"cell": {"a": 9.724, "b": 5.653, "c": 4.707}, "sites": [["Mg", "8b", 0.1633, 0.1662, 0], ["P", "4a", 0, 0.338, 0.4778], ["N", "4a", 0, 0.3901, 0.1233], ["N", "8b", 0.1405, 0.1969, 0.5496]], "relaxed_in": "r²SCAN", "starting_structure": "a calculated one from the Materials Project"}, "ground_state": {"method": "r²SCAN", "program": "dft", "energy_above_hull_meV_per_atom": 0, "magnetic_order": "none"}, "notes_on_the_results": {"notes": ["Of the sites that DFT relaxed, the cheapest is N1.", "Relaxing moves the nearest atoms: 2 P by under 0.01 Å on average.", "The crystal's gap in r²SCAN is 4.30 eV, and the vacancy leaves 1.0 electrons in it, about 1.6 eV above the valence band, and 1.0 empty states in it, about 2.8 eV above the valence band. Further empty levels lie down to about 0.3 eV under the conduction band.", "A learned potential (PET-OMat) gave DFT its first guesses, and found no other low minimum by pushing the atoms around this vacancy. Also relaxed: N2, 0.27 eV higher (its largest move is N's 0.11 Å and its highest filled level lies about 2.4 eV above the valence band)."]}, "run_times": {"this_property": ["The learned potential PET-OMat, relaxations of a supercell with a vacancy (95 atoms, 2 defect positions): 82 s on 16 vCPUs (Intel Xeon).", "r²SCAN relaxation in a fixed cell, 5 runs (9 k-points): from 77 s (96 atoms, 4 steps) to 11 min (95 atoms, 6 steps) on 16 vCPUs, summing to 28 min.", "r²SCAN single point, 7 runs (95 atoms, spin-polarised): from 55 s (9 k-points) to 2.4 min (16 k-points) on 16 vCPUs (AMD EPYC), summing to 11 min.", "r²SCAN single point, 2 runs (12 atoms): 3 s (72 k-points) and 4 s (128 k-points) on 4 vCPUs (AMD EPYC).", "Together these used 11 vCPU-hours.", "Its runs, timed or not, include those on the perfect crystal, but not any shared ones behind its element's energy."]}}